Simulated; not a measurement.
{"formula": "Ti8FeAg3", "space_group": "P4/mmm", "property": "plasma frequency and Fermi velocity", "method": {"name": "r²SCAN", "program": "The DFT code and BoltzTraP2 26.3.1", "known_error": "In our tests on 28 metals, its plasma frequencies missed the measured ones by 13% in the median and were mostly too high, most of all in the magnets Fe and FeSn, at 1.7 and 2.6 times the measured."}, "notes": ["BoltzTraP2 interpolated the bands from 680 irreducible k-points. The sums over the Fermi surface are at 300 K, without spin–orbit coupling. The plasma frequency is Drude's, unscreened. All electrons are taken to have one mean free path λ, which isn't calculated. Correlations that make electrons heavier are left out.", "The remaining notes are on the crystal's structure and ground state.", "r²SCAN puts the magnetic metals Cr, Fe and Co too low in energy beside many of their compounds, so one that has been made can seem unstable, most of all where that element is among its competing phases."], "values": {"plasma_frequency_eV": 2.98, "rms_fermi_velocity_1e5_m_per_s": 3.32, "resistivity_times_mean_free_path_1e-16_ohm_m2": 19.6, "lowest_plasma_frequency_eV": 1.92, "highest_plasma_frequency_eV": 3.39, "resistivity_times_mean_free_path_along_best_axis_1e-16_ohm_m2": 15.6, "resistivity_times_mean_free_path_along_worst_axis_1e-16_ohm_m2": 40.8}, "structure": {"cell": {"a": 2.946, "c": 22.587}, "sites": [["Ti", "2g", 0, 0, 0.1481], ["Ti", "2g", 0, 0, 0.3278], ["Ti", "2h", 0.5, 0.5, 0.065], ["Ti", "2h", 0.5, 0.5, 0.41], ["Fe", "1a", 0, 0, 0], ["Ag", "1b", 0, 0, 0.5], ["Ag", "2h", 0.5, 0.5, 0.238]], "relaxed_in": "r²SCAN", "starting_structure": "a guess, made by putting other elements into another crystal's structure, and relaxing or resizing it with learned potentials"}, "ground_state": {"method": "r²SCAN", "program": "dft", "energy_above_hull_meV_per_atom": 11, "magnetic_order": "none"}, "notes_on_the_results": {"notes": ["The plasma frequency is 3.39 eV in the ab plane and 1.92 along c, with a root mean square of 2.98. On their own k-mesh, these sums have 0.50 states per eV and atom at the Fermi level.", "The resistivity times λ is 15.6 × 10⁻¹⁶ Ω m² in the ab plane and 40.8 along c, with a harmonic mean of 19.6."]}, "run_times": {"this_property": ["r²SCAN single point with band energies (12 atoms, 242 k-points, bands at 63 k-points): 38 s on 4 vCPUs (Intel Xeon).", "r²SCAN single point with band energies, 6 runs (12 atoms, 242 k-points): from 11 s (bands at 120 k-points) to 32 s (bands at 680 k-points) on 16 vCPUs (AMD EPYC), summing to 2.1 min.", "BoltzTraP2, band interpolation and Boltzmann transport, 4 runs (12 atoms): from 4 s (9 bands, 63 irreducible k-points) to 7 s (10 bands, 680 irreducible k-points) on 4 vCPUs (AMD EPYC), summing to 23 s.", "Together these used 37 vCPU-minutes."]}}